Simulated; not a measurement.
{"formula": "MoS2", "space_group": "P6_3/mmc", "property": "band gap", "method": {"name": "HSE06, without phonons or spin–orbit coupling, but for the values that name the coupling", "program": "dft", "known_error": "In our tests on 150 semiconductors to which it gave 1 to 4 eV, HSE06 missed the measured gap by 0.3 eV on average, and was up to about 1 eV too narrow in ionic ones."}, "notes": ["The remaining notes are on the crystal's structure and ground state.", "A crystal with this formula and space group has been made, but this one began from another, predicted structure, and needn't have the same arrangement of atoms."], "values": {"band_gap_eV": 1.75, "gap_type": "indirect", "valence_top_at": "Γ", "conduction_bottom_at": "H", "least_direct_gap_eV": 2.17, "least_direct_gap_at": "H", "band_gap_with_spin_orbit_eV": 1.75}, "structure": {"cell": {"a": 3.171, "c": 13.567}, "sites": [["Mo", "2c", "1/3", "2/3", 0.25], ["S", "4e", 0, 0, 0.1353]], "relaxed_in": "r²SCAN+rVV10", "starting_structure": "a calculated one from the Alexandria database"}, "ground_state": {"method": "r²SCAN+rVV10", "program": "dft", "energy_above_hull_meV_per_atom": 24, "band_gap_eV": 1.33, "magnetic_order": "none"}, "notes_on_the_results": {"notes": ["Spin–orbit coupling doesn't change the gap in r²SCAN on this structure, and so is taken not to change HSE06's.", "The remaining notes are on the crystal's structure and ground state.", "The crystal lies 24 meV per atom above another structure of this formula, a measured one (COD 1531960) in space group P6_3/mmc too but with its atoms arranged differently."]}, "run_times": {"this_property": ["HSE06 single point with band energies (6 atoms, 162 k-points, bands at 1 k-point): 9 s on 16 vCPUs (AMD EPYC).", "r²SCAN single point, 2 runs (6 atoms): 5 s (98 k-points) and 6 s (432 k-points) on 4 vCPUs (AMD EPYC).", "r²SCAN single point with band energies, 3 runs (6 atoms, 98 k-points): from 4 s (bands at 16 k-points) to 6 s (bands at 67 k-points) on 4 vCPUs (AMD EPYC), summing to 15 s.", "r²SCAN+SOC single point with band energies (6 atoms, 98 k-points, with a search for the band edges over many further k-points): 6 s on 16 vCPUs (AMD EPYC).", "Together these used 5.7 vCPU-minutes.", "Of these, the runs added for a study of the band edges with spin–orbit coupling (methods run: r²SCAN, r²SCAN+SOC) used 3.3 vCPU-minutes.", "A calculation may also rest on runs that weren't added for it."]}}